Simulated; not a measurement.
{"formula": "NiRhSn2", "space_group": "P-3m1", "property": "relaxed structure and formation energy", "method": {"name": "r²SCAN", "program": "dft", "known_error": "On alloys and other crystals with few anions or none in our tests, it missed measured formation enthalpies by 0.05 eV per atom and volumes by 1.5% on average. Its competing phases and elements may have used any of our builds. Put on one zero, their energies agreed within 0.13 meV per atom in nine of ten, but about one magnetic run in fifty ended in another state."}, "notes": ["A learned potential took the relaxation's first steps, and DFT finished it. No distortion of lower symmetry was looked for, except any that an order of spins or orbitals brings, so the crystal may be unstable against one.", "The values with spin–orbit coupling rest on a further run, with no atom moved. All the others leave it out.", "The hull is built from a list of measured and predicted phases of these elements, in the same method. Most of those were relaxed by a learned potential and then loosely by DFT, which in a few left the potential's cell as it was.", "In our tests the cohesive energies of 22 transition metals missed by 0.4 eV per atom on average, and a compound carries its elements' errors in proportion.", "The states at the Fermi level are averaged over about 0.1 eV.", "The formation energy is relative to ferromagnetic fcc Ni, fcc Rh and grey Sn.", "r²SCAN puts grey tin, the reference for Sn, about 0.1 eV per atom too far below white tin, the metal (against the real difference in Mehl et al., arXiv:2010.07168). So a metal's formation energy can be about 0.1 eV too high for each Sn atom, as our fit to measured intermetallics also finds, with a wide scatter. That changes its energy above the hull only where elemental Sn is a competing phase."], "values": {"formation_energy_eV_per_atom": -0.338, "energy_above_hull_meV_per_atom": 22, "cohesive_energy_eV_per_atom": 4.49, "band_gap_eV": 0.0, "states_at_fermi_level_per_eV_per_atom": 0.43, "unenhanced_sommerfeld_coefficient_mJ_per_K2_per_mol_of_atoms": 1.02, "density_g_per_cm3": 9.16, "volume_Å3_per_atom": 18.08, "magnetic_order": "none", "formation_energy_with_spin_orbit_eV_per_atom": -0.334, "band_gap_with_spin_orbit_eV": 0.0, "states_at_fermi_level_with_spin_orbit_per_eV_per_atom": 0.44, "dimensions_of_bonding": 3, "is_polar": false, "nearest_neighbours_Å": {"Ni–Sn": 2.61, "Rh–Sn": 2.67}, "neighbours": {"Ni": "6 Sn at 2.61 Å and 2 Rh at 2.68 Å", "Rh": "6 Sn at 2.67 Å and 2 Ni at 2.68 Å", "Sn": "3 Ni at 2.61 Å and 3 Rh at 2.67 Å"}, "shortest_distances_of_other_pairs_Å": {"Sn–Sn": 3.43, "Ni–Ni": 3.95, "Rh–Rh": 3.95}, "lowest_mixture_of_other_formulas": [{"formula": "Ni6Sn5", "space_group": "C2/c", "share_of_atoms": 0.458, "formation_energy_eV_per_atom": -0.226, "structure_is_from": "our own calculations"}, {"formula": "RhSn", "space_group": "Pnma", "share_of_atoms": 0.292, "formation_energy_eV_per_atom": -0.488, "structure_is_by_analogy": true}, {"formula": "Rh5Sn7", "space_group": "I4mm", "share_of_atoms": 0.25, "formation_energy_eV_per_atom": -0.453, "structure_is_by_analogy": true}], "energy_above_that_mixture_meV_per_atom": 22}, "structure": {"cell": {"a": 3.946, "c": 5.361}, "sites": [["Ni", "1a", 0, 0, 0], ["Rh", "1b", 0, 0, 0.5], ["Sn", "2d", "1/3", "2/3", 0.239]], "relaxed_in": "r²SCAN", "before_relaxation": {"source": "a calculated one, made by putting other elements into a structure from the Materials Project or the Crystallography Open Database and relaxing it with the learned potential PET-OMat", "space_group": "P-3m1", "cell": {"a": 3.997, "c": 5.377}, "sites": [["Ni", "1a", 0, 0, 0], ["Rh", "1b", 0, 0, 0.5], ["Sn", "2d", "1/3", "2/3", 0.2405]]}}, "notes_on_the_results": {"notes": ["The RhSn in the mixture lies 27 meV per atom below a measured form, which is in space group P2_13 (COD 1538742).", "Another structure of this formula, one from Alexandria in space group Pnnm, lies 2 meV per atom below the crystal, which counts as a tie, and has nearly the same volume.", "No lower state came from starting with parallel or opposed spins."]}, "run_times": {"relaxation_and_ground_state": ["The learned potential PET-OMat, first guess at the structure, which DFT may not use (4 atoms): 6 s on 4 vCPUs (AMD EPYC).", "r²SCAN single point, 8 runs: from 5 s (4 atoms, 576 k-points, light settings) to 12 s (8 atoms, 243 k-points, spin-polarised, light settings) on 4 vCPUs (AMD EPYC), summing to 62 s.", "r²SCAN single point, 2 runs (8 atoms, 288 k-points, spin-polarised, light settings): 10 to 11 s each on 16 vCPUs (AMD EPYC).", "r²SCAN relaxation (4 atoms, 700 k-points, 5 steps): 12 s on 4 vCPUs (AMD EPYC).", "r²SCAN relaxation (4 atoms, 3,757 k-points, 4 steps): 15 s on 16 vCPUs (AMD EPYC).", "r²SCAN single point with band energies (4 atoms, 800 k-points, bands at 377 k-points): 14 s on 4 vCPUs (AMD EPYC).", "r²SCAN single point with density of states (4 atoms, 2,304 k-points): 22 s on 4 vCPUs (AMD EPYC).", "r²SCAN+SOC single point with density of states (4 atoms, 2,304 k-points): 18 s on 16 vCPUs (AMD EPYC).", "Together these used 22 vCPU-minutes."]}}